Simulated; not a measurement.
{"formula": "GeAs2O4", "space_group": "P2_1/c", "property": "point defect", "of": {"defect": "interstitial H"}, "method": {"name": "r²SCAN supercell at one k-point, searched from several starting structures in PBEsol, corrected for its size, and set against HSE06's band edges", "program": "VASP 6.6.1, with our DFT code for the band edges and the permittivity, and pydefect 0.10.1 for the correction", "known_error": "Hydrogen's levels were 0.07 eV from measured ones on average in eight semiconductors, though in wide gaps it came out deep where a shallow state is also seen; formation energies were 0.5 eV off for Schottky and Frenkel pairs, nearly all in halides, and a like calculation of neutral oxygen vacancies was 0.8 eV off."}, "notes": ["Charges from +1 to −3 were calculated, in a supercell of 84 atoms whose images lie 10.5 Å apart. There, at one mean-value k-point, away from Γ, VASP relaxed 16 defect structures with PBEsol, and then, with r²SCAN, the best at each charge that the defect held. A relaxation stops, often at its first step in the second functional, once it is predicted to gain under 4 meV more in the first or 8 meV in the second, and that gain is counted. One that runs out of steps may have up to 50 meV left. The size correction (after Kumagai and Oba) uses a static permittivity of 7.8 to 16.6 by axis.", "A charge more negative than −1 would be unusual for this defect, and isn't counted. Its last electrons may be trapped on the host's atoms beside it. Whether a charge more negative than −1 is stable isn't known, since that turns on an energy that this method can't give.", "Only its likeliest places were calculated, so a lower one may have been missed. Only the nearest neighbours are listed, so longer bonds may be left out. HSE06 often makes so wide a gap too narrow, by a few tenths of an eV or, in the widest, by over 2 eV, so levels may lie further from one edge or both than is given, and one just inside the true gap may be missed. The edges' error also passes into the formation energies of charged states, and of those with a shallow or localised carrier.", "The remaining notes are on the crystal's structure and ground state.", "The gap in r²SCAN is typically 20 to 30% too narrow, by our tests."], "caution": "Some of these results are doubtful; see the notes after them.", "structure": {"cell": {"a": 6.948, "b": 11.802, "c": 5.835, "beta": 110.27}, "sites": [["Ge", "4e", 0.0034, 0.1766, 0.4376], ["As", "4e", 0.2713, 0.5867, 0.7144], ["As", "4e", 0.3775, 0.1403, -0.0005], ["O", "4e", 0.1661, 0.703, 0.5212], ["O", "4e", 0.1737, 0.2269, 0.8097], ["O", "4e", 0.2173, 0.0172, 0.972], ["O", "4e", 0.4613, 0.1056, 0.7471]], "relaxed_in": "r²SCAN", "starting_structure": "a guess, made by putting other elements into another crystal's structure, and relaxing or resizing it with learned potentials"}, "values": {"host_band_gap_eV": 3.98, "stable_charges": [1, -1], "further_charges_may_be_stable": true, "transition_levels": [{"charges": "+1/-1", "above_valence_band_eV": 1.84, "below_conduction_band_eV": 2.14}], "formation_energy_with_fermi_level_at_valence_band_top_eV": {"+1": -0.27, "0": 2.33, "-1": 3.42}, "formation_energy_with_fermi_level_in_mid_gap_eV": 1.43, "growth_for_these_energies": {"favours_the_defect": "most", "chemical_potentials_from_elements_at_0_K_eV": {"H": -0.71}, "in_equilibrium_with": ["H₂ gas at 1000 K and 1 bar"]}}, "ground_state": {"method": "r²SCAN", "program": "our DFT code", "energy_above_hull_meV_per_atom": 147, "magnetic_order": "none"}, "notes_on_the_results": {"notes": ["Aligned by the mean electrostatic potential, HSE06's valence-band top lies 0.36 eV below r²SCAN's, and its conduction-band bottom 0.37 eV above r²SCAN's, whose gap is 3.25 eV with the supercell's settings. Unless it is said below, a deep level stays put while those edges move, so its depth changes by that edge's shift.", "The level (+1/−1) takes more than one electron at once (negative U), and there the charge 0 lies 0.76 eV higher.", "At a charge of +1, it has 1 O at 1.02 Å. At a charge of −1, it has 1 As at 1.53 Å. At a charge of −3, it has 1 As at 1.52 Å, and one As atom has moved 1.3 Å off its site.", "These numbers aren't settled, and are only for information. With the Fermi level at the valence-band top, the formation energy came out at 7.05 eV at a charge of −2 and 8.82 eV at −3. Counted from the valence-band top, the runs put the level (−1/−3) at 2.70 eV.", "H₂ is taken as no richer than at 1000 K and 1 bar, and all else is at 0 K. Steam and hydrogen's other gaseous compounds are counted only as solids at 0 K, so in a crystal that hydrogen reduces easily the true formation energy is higher. With the Fermi level less than 0.27 eV above the valence-band top, or less than 0.56 eV below the conduction-band bottom, its energy is below zero, so it would form until it had pushed the Fermi level back."]}, "run_times": {"this_property": ["Our DFT code, r²SCAN single point (28 atoms, 24 k-points): 35 s on 4 vCPUs (Intel Xeon).", "Our DFT code, HSE06 single point with band energies (28 atoms, 12 k-points, bands at 4 k-points): 1.8 min on 16 vCPUs (AMD EPYC).", "Our DFT code, r²SCAN single point with band energies (28 atoms, 48 k-points, bands at 4 k-points): 14 s on 16 vCPUs (Intel Xeon).", "Our DFT code, r²SCAN DFPT Γ-point phonons, permittivity and Born charges with their ground state (28 atoms, 24 k-points, further k-points of its own for the field's response): 50 s on 16 vCPUs (AMD EPYC).", "pydefect, finite-size charge corrections, 18 runs: 2 to 4 s each on 4 vCPUs, summing to 48 s.", "Its runs, timed or not, include those on the perfect crystal, and any on an element, but not those behind its hull of competing phases."]}}